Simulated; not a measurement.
{"formula": "TlV4O10", "space_group": "P-1", "property": "refractive index and optical absorption", "method": {"name": "r²SCAN+U by independent particles, moved to HSE06's gap, without excitons, local fields, phonons or spin–orbit coupling", "program": "dft", "known_error": "We have no test on magnets, and in our tests on 54 other crystals with direct gaps over 1.2 eV, it missed the refractive index measured below the gap by 3% on average."}, "notes": ["HSE06 can hold up moments and open a false gap in a compound that is really a metal, as many with one d electron or a mixed valence are.", "The onsets share the error of HSE06's gap. In our tests on seven magnetic oxides of Ti or V, HSE06's gap was 0.9 to 2.2 eV wider than the measured one.", "The remaining notes are on the crystal's structure and ground state.", "The crystal's structure is within 0.1 Å of space group C2/m.", "r²SCAN+U can choose the wrong magnetic order, or give one to a crystal that really has none.", "A U can give moments to a compound with one d electron that really has none, as it does the metal SrVO₃, and VO₂, whose ions really pair.", "With a U, an order of the d orbitals can distort a crystal far more than it really does."], "caution": "Some of these results are doubtful; see the notes after them.", "values": {"refractive_index_at_long_wavelengths": 2.35, "electronic_permittivity": 5.52, "refractive_index_at_589_nm": 2.44, "refractive_index_at_589_nm_by_polarisation": {"along b": 1.77, "perpendicular to the ab plane": 2.39, "nearly perpendicular to the bc plane": 3.0}, "birefringence_at_long_wavelengths": 0.126, "birefringence_at_589_nm": 1.228, "abbe_number": null, "onset_of_direct_absorption_at_1_per_μm_eV": 1.78, "onset_above_band_gap_eV": 0.09, "onset_of_direct_absorption_at_10_per_μm_eV": 1.79, "direct_absorption_at_589_nm_per_μm": 0, "efficiency_of_an_ideal_solar_cell_0.5_μm_thick_by_direct_absorption_percent": 16.8}, "structure": {"cell": {"a": 6.074, "b": 7.297, "c": 9.832, "alpha": 90.05, "beta": 100.35, "gamma": 107.4}, "sites": [["Tl", "1a", 0, 0, 0], ["Tl", "1c", 0, 0.5, 0], ["V", "2i", 0.1783, 0.2944, 0.6576], ["V", "2i", 0.1789, 0.7955, 0.6549], ["V", "2i", 0.4085, 0.8526, 0.3379], ["V", "2i", 0.4099, 0.3531, 0.3429], ["O", "2i", 0.1241, 0.7812, 0.4037], ["O", "2i", 0.1331, 0.2826, 0.406], ["O", "2i", 0.198, 0.7991, 0.8189], ["O", "2i", 0.203, 0.3017, 0.8224], ["O", "2i", 0.2427, 0.563, 0.6283], ["O", "2i", 0.2438, 0.0584, 0.6287], ["O", "2i", 0.3179, 0.8317, 0.1739], ["O", "2i", 0.3235, 0.3292, 0.1794], ["O", "2i", 0.4849, 0.6154, 0.3832], ["O", "2i", 0.488, 0.1276, 0.3862]], "relaxed_in": "r²SCAN+U (U = 1 eV on V)", "starting_structure": "a calculated one from the Materials Project"}, "ground_state": {"method": "r²SCAN+U", "program": "dft", "energy_above_hull_meV_per_atom": 6, "magnetic_order": "antiferromagnetic", "kind_of_order_is_decided_in_this_method": false}, "notes_on_the_results": {"notes": ["Every transition is moved up by 1.05 eV, which makes the least direct gap 1.78 eV, as in HSE06. The band gap in HSE06 is 1.69 eV, and without phonons nothing is absorbed between the two.", "The transition across r²SCAN+U's least direct gap is weak: its Kane energy 2|p|²/m is 0.02 eV, as a mean over polarisations. That is summed over the 2 transitions within about 0.03 eV of the lowest. The first transition at that point whose mean Kane energy is 1 eV or more lies 2.94 eV higher. But absorption is strong just above that gap, so the transition across the least direct gap doesn't describe the edge.", "Some polarisation reaches 1 per μm at 1.78 eV, but from 1.96 to 2.28 eV none does, and only at 3.55 eV do they all. The first polarisation lies at 12° from b and the last at 26° from c, 89° apart. In between, the strongest absorption falls back to 0.00 per μm, at 2.09 eV.", "Up to 9 eV, the mean ε₂, smoothed, has peaks of 3.9 at 2.4 eV, 5.7 at 5.2 eV and 7.8 at 7.5 eV.", "The mean index rises by 0.4390 from 656 to 486 nm, for an Abbe number of 3.3, which doesn't count, since the crystal absorbs at or near those wavelengths.", "Sunlight (AM1.5G) offers 22.7 mA/cm² above the band gap of 1.69 eV, of which a film 500 nm thick on a mirror, with no reflection at its front, absorbs 13.2 by direct transitions. With only the radiative loss of a perfect absorber with that gap, a film's efficiency would be 16.8%. That is as uncertain as the absorption near the edge.", "The shift exceeds the gap that it corrects, so the strength of the absorption near the edge is uncertain. Where that absorption is strong, the index is uncertain too, even at long wavelengths. In a magnet one shift for all transitions is crude, and those within an ion's own shell, which colour many such crystals, are missing. If p, d or f levels of Tl form a band edge, spin–orbit coupling mixes them, which can brighten a weak or forbidden transition, though not one that parity forbids, and can shrink the spread between polarisations.", "A weaker band lies below the main absorption, and the onset at 1 per μm may be either's.", "The remaining notes are on the crystal's structure and ground state.", "The crystal's relaxation began in space group C2/m with 15 atoms in the primitive cell, and didn't keep that symmetry.", "Against the structure on which the magnetic orders were first compared, the lowest one's relaxation shifts atoms by up to 0.05 Å."]}, "run_times": {"this_property": ["HSE06 single point with band energies (60 atoms, 8 k-points, bands at 5 k-points, spin-polarised): 2.4 min on 32 vCPUs (AMD EPYC).", "r²SCAN+U single point with independent-particle optics, 2 runs (60 atoms, 160 k-points, spin-polarised): 7.9 min (1 k-point for the optics, 156 empty bands) and 3.6 h (256 empty bands) on 32 vCPUs.", "Together these used 122 vCPU-hours."]}}